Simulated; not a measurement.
{"material": "amorphous B₂O₃ on GaN", "family": "amorphous insulators on GaN and silicon carbide", "design": {"channel": "GaN", "host": "B", "guest": null, "share": 0.2, "nitrogen": 0}, "what": "one cell of amorphous B₂O₃", "formula": "B52O78", "method": "Quenched from the melt with the learned potential PET-MAD, which also gave the vibrations, and relaxed with its cell in r²SCAN (our DFT code). The gap with vibrations is from one snapshot, so its difference from the gap at rest is noisy. A gap is at Γ. It passes over one filled level for every 20 anions, and up to as many empty ones that are spread over fewer than ten atoms. The optical permittivity is from r²SCAN in VASP.", "check_against_measurements": {"summary": "Barriers for holes were compared with 18 photoemission values from three groups, mostly of simple oxides on GaN. A change of insulator within one group's values was 0.63 eV off, against 1.03 eV for predicting no change, but among the metal oxides alone it was hardly better than predicting no change. Barriers for electrons failed the same check (1.6 eV off, no better than no change), and oxynitrides, the interface's own dipole and the other properties are unchecked.", "properties": {"barrier for holes": {"bar": "missed, with an error in a change of 0.63 eV, where 0.5 was allowed and predicting no change gives 1.03", "least_change_taken_as_resolved": "0.65 eV"}}, "failed": {"barrier for electrons": "an error in a change of 1.63 eV, against a bar of 0.50 and 1.60 for predicting no change"}}, "known_limit": "Against 12 measured cases on GaN and SiC, ten of this method's conduction edges were within about 0.8 eV, as often high as low. MgO's was about 3 eV too low, and that of an oxide of Al and Ti 1.5 eV too high. So a change in the barrier for electrons between insulators was no better than predicting none.", "caveats": ["By our own rule, a cell is partly crystallised if its cations' strongest Bragg peak is over half a perfect crystal's. Glassy ones have 0.15 to 0.4 of it, and some lie between.", "The hybrid's gaps of these glasses can miss those of real films by about 2 eV either way. Silica's is 9.9 eV against a measured 8.9 (Afanas'ev and Stesmans, 2000), and MgO's barriers on GaN are 2.3 eV for holes and 0.1 for electrons, against a measured 1.2 and 2.8 (Supardan and colleagues, 2019)."], "quench_ps": 14.1, "partly_crystallised": false, "density_g_cm3": 1.464, "optical_permittivity_zz": 1.853, "gap_ev": {"r2scan": 5.798, "hse06": 6.935, "dielectric_dependent_pbe0": 10.547, "dielectric_dependent_pbe0_with_vibrations": 10.098}, "cations": {"B": {"anions_around": 3.019, "median_bond_angstrom": 1.369}}, "largest_force_left_ev_angstrom": 0.024, "structure_from_learned_potential": {"lattice_angstrom": [[12.607, 0.0, 0.0], [0.0, 12.607, 0.0], [0.0, 0.0, 12.607]], "sites_fractional": [["O", 0.2784, 0.7016, 0.7398], ["B", 0.4661, 0.035, 0.094], ["B", 0.5042, 0.8402, 0.1541], ["O", 0.4278, 0.2465, 0.2653], ["O", 0.7669, 0.2181, 0.307], ["O", 0.9916, 0.0967, 0.7815], ["O", 0.0038, 0.7821, 0.4764], ["O", 0.3647, 0.0702, 0.0793], ["B", 0.1, 0.3641, 0.7749], ["O", 0.879, 0.5301, 0.8815], ["B", 0.5462, 0.6151, 0.333], ["O", 0.9692, 0.5807, 0.5865], ["O", 0.2145, 0.3623, 0.7807], ["B", 0.8323, 0.6966, 0.7548], ["O", 0.333, 0.77, 0.9048], ["O", 0.6731, 0.7773, 0.6091], ["O", 0.2409, 0.9205, 0.8317], ["O", 0.4602, 0.6133, 0.2685], ["B", 0.9659, 0.4903, 0.8618], ["O", 0.6045, 0.6045, 0.5956], ["O", 0.5661, 0.4755, 0.7261], ["O", 0.8243, 0.3801, 0.6374], ["B", 0.8077, 0.2867, 0.6898], ["O", 0.1457, 0.736, 0.3676], ["O", 0.5159, 0.882, 0.6248], ["B", 0.9385, 0.1812, 0.0834], ["O", 0.9963, 0.3527, 0.4975], ["O", 0.4478, 0.6576, 0.8109], ["B", 0.2083, 0.6263, 0.7034], ["B", 0.4451, 0.9633, 0.606], ["B", 0.0057, 0.6452, 0.6664], ["B", 0.2781, 0.435, 0.7385], ["O", 0.8772, 0.2435, 0.7579], ["O", 0.5441, 0.1092, 0.0922], ["B", 0.6361, 0.7902, 0.2933], ["O", 0.0171, 0.1561, 0.1552], ["B", 0.0739, 0.8102, 0.3998], ["B", 0.9274, 0.0174, 0.8144], ["O", 0.4893, 0.4385, 0.8918], ["B", 0.8258, 0.2855, 0.3697], ["O", 0.6376, 0.0941, 0.2533], ["O", 0.4926, 0.93, 0.0979], ["B", 0.8971, 0.7768, 0.4808], ["B", 0.195, 0.3233, 0.4209], ["B", 0.0819, 0.3621, 0.5684], ["O", 0.5677, 0.6035, 0.9475], ["O", 0.2376, 0.5248, 0.6902], ["B", 0.1452, 0.9343, 0.2765], ["O", 0.762, 0.6364, 0.6942], ["B", 0.5405, 0.6709, 0.8681], ["O", 0.1101, 0.3177, 0.3524], ["O", 0.2926, 0.1134, 0.5694], ["O", 0.2917, 0.6853, 0.2692], ["B", 0.0104, 0.3278, 0.3929], ["O", 0.6029, 0.8201, 0.1966], ["B", 0.509, 0.3156, 0.2814], ["B", 0.554, 0.4373, 0.4356], ["B", 0.6147, 0.3846, 0.1129], ["B", 0.9777, 0.2063, 0.7837], ["B", 0.2354, 0.0294, 0.8395], ["O", 0.388, 0.0013, 0.688], ["B", 0.0633, 0.0582, 0.152], ["O", 0.525, 0.347, 0.3848], ["O", 0.3869, 0.4207, 0.7344], ["O", 0.6038, 0.7539, 0.8424], ["O", 0.9241, 0.3088, 0.3313], ["O", 0.2887, 0.9117, 0.0133], ["O", 0.3597, 0.1279, 0.3912], ["O", 0.6014, 0.7082, 0.3532], ["B", 0.634, 0.1262, 0.1475], ["B", 0.283, 0.8647, 0.9156], ["O", 0.0382, 0.9859, 0.0736], ["O", 0.7939, 0.7693, 0.8254], ["O", 0.5542, 0.4314, 0.5438], ["O", 0.7192, 0.1699, 0.0995], ["B", 0.6097, 0.8573, 0.5843], ["O", 0.2448, 0.0785, 0.936], ["O", 0.8378, 0.8697, 0.4798], ["O", 0.8334, 0.9938, 0.765], ["O", 0.6303, 0.0781, 0.6077], ["O", 0.0589, 0.2648, 0.8155], ["O", 0.1103, 0.6637, 0.6787], ["O", 0.9377, 0.6992, 0.7325], ["O", 0.7124, 0.2356, 0.6677], ["O", 0.0714, 0.9086, 0.3536], ["B", 0.8207, 0.3986, 0.5314], ["O", 0.7848, 0.3207, 0.4621], ["B", 0.3526, 0.7094, 0.8162], ["O", 0.8446, 0.6833, 0.4864], ["B", 0.3573, 0.2273, 0.3465], ["B", 0.8814, 0.5861, 0.525], ["O", 0.8278, 0.4997, 0.4909], ["O", 0.234, 0.0886, 0.7479], ["B", 0.6962, 0.81, 0.8443], ["O", 0.6999, 0.0949, 0.4302], ["O", 0.4316, 0.0017, 0.5052], ["O", 0.1361, 0.029, 0.2265], ["O", 0.9588, 0.9599, 0.9029], ["O", 0.0602, 0.4565, 0.8403], ["B", 0.2219, 0.7627, 0.2945], ["B", 0.6599, 0.0439, 0.5122], ["B", 0.4778, 0.4461, 0.7836], ["O", 0.5564, 0.4603, 0.0647], ["B", 0.701, 0.1372, 0.3285], ["O", 0.9209, 0.1133, 0.9999], ["B", 0.3937, 0.6921, 0.2338], ["B", 0.3591, 0.0839, 0.4885], ["B", 0.9739, 0.0181, 0.9917], ["O", 0.2929, 0.3055, 0.3795], ["O", 0.0589, 0.3792, 0.6681], ["O", 0.421, 0.7735, 0.1693], ["B", 0.2954, 0.02, 0.0134], ["B", 0.7424, 0.877, 0.4352], ["O", 0.6833, 0.9179, 0.8568], ["O", 0.7134, 0.3578, 0.0768], ["B", 0.3028, 0.0693, 0.6692], ["O", 0.5816, 0.5275, 0.3825], ["B", 0.6764, 0.1384, 0.6903], ["O", 0.1827, 0.3496, 0.5249], ["B", 0.575, 0.5025, 0.6222], ["O", 0.2255, 0.8641, 0.2542], ["B", 0.5399, 0.4994, 0.9648], ["B", 0.7326, 0.9986, 0.8058], ["O", 0.6578, 0.927, 0.5023], ["O", 0.8773, 0.2691, 0.0927], ["B", 0.7692, 0.2663, 0.091], ["B", 0.6779, 0.6699, 0.6369], ["O", 0.6759, 0.0902, 0.7866], ["O", 0.7172, 0.8505, 0.3369], ["O", 0.5803, 0.3388, 0.205]]}, "structure_after_r2scan": {"lattice_angstrom": [[12.824, 0.198, 0.198], [0.198, 12.319, 0.93], [0.198, 0.93, 13.068]], "sites_fractional": [["O", 0.2242, 0.6874, 0.7888], ["B", 0.4971, 0.0526, 0.0892], ["B", 0.5484, 0.8707, 0.182], ["O", 0.411, 0.3233, 0.2583], ["O", 0.7764, 0.2385, 0.311], ["O", 0.9232, 0.0712, 0.7913], ["O", 0.0132, 0.8089, 0.4906], ["O", 0.4147, 0.0827, 0.0282], ["B", 0.0729, 0.3234, 0.7777], ["O", 0.8462, 0.5252, 0.8111], ["B", 0.5778, 0.6204, 0.3565], ["O", 0.9776, 0.5795, 0.5799], ["O", 0.1813, 0.331, 0.7942], ["B", 0.8063, 0.6335, 0.744], ["O", 0.3363, 0.7562, 0.903], ["O", 0.6628, 0.7515, 0.5679], ["O", 0.255, 0.9242, 0.8301], ["O", 0.4841, 0.6759, 0.3485], ["B", 0.9255, 0.4627, 0.8228], ["O", 0.5902, 0.5787, 0.5693], ["O", 0.5229, 0.4502, 0.7049], ["O", 0.8042, 0.3764, 0.6187], ["B", 0.7989, 0.2759, 0.6783], ["O", 0.192, 0.8308, 0.4622], ["O", 0.5107, 0.8663, 0.5876], ["B", 0.931, 0.2047, 0.0697], ["O", 0.995, 0.331, 0.509], ["O", 0.4052, 0.6357, 0.794], ["B", 0.1693, 0.6209, 0.7354], ["B", 0.4409, 0.9531, 0.5695], ["B", 0.9855, 0.6442, 0.6577], ["B", 0.2414, 0.4143, 0.7532], ["O", 0.8634, 0.2552, 0.7593], ["O", 0.5411, 0.1296, 0.1372], ["B", 0.6777, 0.7765, 0.2914], ["O", 0.0128, 0.197, 0.1357], ["B", 0.092, 0.8636, 0.4372], ["B", 0.911, 0.9854, 0.8674], ["O", 0.4511, 0.4025, 0.8733], ["B", 0.8372, 0.2939, 0.3705], ["O", 0.639, 0.119, 0.2879], ["O", 0.5427, 0.9492, 0.0995], ["B", 0.9108, 0.7973, 0.4739], ["B", 0.1976, 0.3303, 0.4415], ["B", 0.0728, 0.3483, 0.5775], ["O", 0.5405, 0.561, 0.9054], ["O", 0.1994, 0.5175, 0.7268], ["B", 0.157, 0.9936, 0.2989], ["O", 0.736, 0.5952, 0.6721], ["B", 0.5057, 0.6397, 0.8294], ["O", 0.121, 0.3047, 0.3781], ["O", 0.29, 0.1153, 0.5341], ["O", 0.3578, 0.7957, 0.3971], ["B", 0.0191, 0.3102, 0.4111], ["O", 0.6368, 0.8058, 0.1967], ["B", 0.5122, 0.3392, 0.2767], ["B", 0.5551, 0.4158, 0.4301], ["B", 0.592, 0.3793, 0.0954], ["B", 0.9433, 0.1809, 0.7908], ["B", 0.2687, 0.0348, 0.8111], ["O", 0.3799, 0.9789, 0.6492], ["B", 0.072, 0.1021, 0.1509], ["O", 0.5395, 0.3281, 0.3802], ["O", 0.3459, 0.3984, 0.7295], ["O", 0.5673, 0.7224, 0.7886], ["O", 0.9418, 0.2923, 0.3476], ["O", 0.358, 0.9148, 0.9794], ["O", 0.3641, 0.1629, 0.3644], ["O", 0.6696, 0.6757, 0.3461], ["B", 0.6334, 0.1425, 0.1816], ["B", 0.3137, 0.8633, 0.9053], ["O", 0.0629, 0.0224, 0.0885], ["O", 0.7538, 0.7005, 0.8105], ["O", 0.5411, 0.404, 0.5351], ["O", 0.7201, 0.1758, 0.1246], ["B", 0.6058, 0.8428, 0.5532], ["O", 0.3125, 0.088, 0.8828], ["O", 0.8433, 0.8882, 0.4643], ["O", 0.8301, 0.9156, 0.867], ["O", 0.6705, 0.0305, 0.6219], ["O", 0.0364, 0.2145, 0.8156], ["O", 0.079, 0.6658, 0.6947], ["O", 0.8972, 0.6875, 0.697], ["O", 0.7286, 0.2024, 0.6532], ["O", 0.0735, 0.9454, 0.3559], ["B", 0.8209, 0.4082, 0.5159], ["O", 0.7902, 0.3427, 0.4458], ["B", 0.3203, 0.6925, 0.8263], ["O", 0.8696, 0.6995, 0.4662], ["B", 0.3532, 0.2748, 0.342], ["B", 0.899, 0.5946, 0.5113], ["O", 0.8491, 0.5122, 0.4771], ["O", 0.248, 0.0899, 0.7141], ["B", 0.6646, 0.7586, 0.8098], ["O", 0.7145, 0.1165, 0.4508], ["O", 0.4335, 0.0119, 0.4729], ["O", 0.1411, 0.0834, 0.2286], ["O", 0.9789, 0.9637, 0.9481], ["O", 0.0081, 0.4058, 0.8404], ["B", 0.2706, 0.8605, 0.3908], ["B", 0.682, 0.0354, 0.52], ["B", 0.4381, 0.4183, 0.7679], ["O", 0.5095, 0.4173, 0.0391], ["B", 0.7089, 0.1602, 0.3471], ["O", 0.9188, 0.1244, 0.0092], ["B", 0.4387, 0.7779, 0.3309], ["B", 0.3607, 0.0981, 0.4564], ["B", 0.9885, 0.0363, 0.0143], ["O", 0.2968, 0.3365, 0.4022], ["O", 0.0425, 0.3565, 0.6729], ["O", 0.4668, 0.859, 0.2535], ["B", 0.3609, 0.0271, 0.9653], ["B", 0.7489, 0.8844, 0.4245], ["O", 0.6605, 0.8682, 0.8219], ["O", 0.6873, 0.3609, 0.0496], ["B", 0.3035, 0.0617, 0.633], ["O", 0.582, 0.5105, 0.3703], ["B", 0.7047, 0.0982, 0.6917], ["O", 0.1745, 0.3541, 0.5384], ["B", 0.5508, 0.4767, 0.6037], ["O", 0.2561, 0.9498, 0.3162], ["B", 0.5014, 0.4594, 0.9366], ["B", 0.7348, 0.9423, 0.8263], ["O", 0.6623, 0.9302, 0.4844], ["O", 0.8597, 0.2894, 0.0639], ["B", 0.7552, 0.276, 0.0798], ["B", 0.6626, 0.6387, 0.609], ["O", 0.7111, 0.0522, 0.7907], ["O", 0.7267, 0.8556, 0.3346], ["O", 0.5872, 0.358, 0.2016]]}, "run_times": ["r²SCAN and HSE06 on the channel's crystal in our DFT code (4 atoms): 11 s on 16 vCPUs (Intel Xeon).", "melt, quench and vibrations of the glass with PET-MAD, 6 runs (130 atoms): 1,594 to 1,760 s each on 4 vCPUs (Intel Xeon).", "r²SCAN relaxation of the glass in our DFT code, 6 runs (130 atoms): 505 to 1,236 s each on 16 vCPUs (AMD EPYC, Intel Xeon).", "levels of the glass in our DFT code, once with HSE06 and twice with dielectric-dependent PBE0, 6 runs (130 atoms): 222 to 370 s each on 16 vCPUs (AMD EPYC, Intel Xeon).", "melt and quench of the insulator on the channel with PET-MAD, 10 runs (317 atoms): 855 to 2,147 s each on 16 vCPUs (AMD EPYC, Intel Xeon).", "r²SCAN relaxation of the stack in our DFT code, 10 runs (407 atoms): 371 to 999 s each on 16 vCPUs (AMD EPYC, Intel Xeon)."]}